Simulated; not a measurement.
{"formula": "Gd3Al5O12", "space_group": "Ia-3d", "property": "Mössbauer parameters", "of": {"nucleus": "155Gd"}, "method": {"name": "r²SCAN", "program": "dft", "known_error": "In our tests its isomer shifts missed 17 measured ones by 0.02 mm/s on average, of a range of 0.7."}, "notes": ["The parameters are for atoms at rest. Velocities are for the γ ray of 86.5 keV. The coupling is eQVzz, for the ground level's tabulated quadrupole moment Q of +1270 mb (Stone, IAEA, INDC(NDS)-0833, 2021).", "The isomer shift is against a source in SmPd₃, from the density at the nucleus by a straight line that is fitted to the measured shifts of 17 sites. Thirteen of those sites are in closely related silicides, and none is in an oxide. In our tests on three metals, Vzz was 0.4 to 1.6 times the measured one.", "Spin–orbit coupling is left out, which can move the gradients at and beside Gd. In our tests it moved some heavy elements' by next to nothing, and Bi's in Bi₂Se₃ by over half.", "The gradients are those of the magnetic state, whose order, uneven filling of the orbitals or slight distortion can give a site a gradient or an asymmetry that the structure's symmetry forbids.", "The remaining notes are on the crystal's structure and ground state.", "The gap in r²SCAN is typically 20 to 30% too narrow, by our tests.", "r²SCAN can choose the wrong magnetic order, or give one to a crystal that really has none."], "caution": "The crystal's structure or ground state is in some doubt; see the notes after the results.", "structure": {"cell": {"a": 12.107}, "sites": [["Gd", "24c", 0.125, 0, 0.25], ["Al", "16a", 0, 0, 0], ["Al", "24d", 0.375, 0, 0.25], ["O", "96h", 0.0317, 0.049, 0.6483]], "relaxed_in": "r²SCAN", "starting_structure": "a calculated one from the Materials Project"}, "values": {"sites": {"Gd": {"isomer_shift_mm_per_s": 0.53, "quadrupole_coupling_mm_per_s": -6.97, "Vzz_1e21_V_per_m2": -15.8, "asymmetry": 0.28, "Vzz_axis": "along ⟨100⟩"}}}, "ground_state": {"method": "r²SCAN", "program": "dft", "energy_above_hull_meV_per_atom": 0, "magnetic_order": "antiferromagnetic", "kind_of_order_is_decided_in_this_method": false}, "notes_on_the_results": {"notes": ["No hyperfine field is given, since in our tests at Eu and Gd its contact part was 3 to 8 times the whole measured field.", "The remaining notes are on the crystal's structure and ground state.", "The magnetic order is undecided, since the lowest states are too close to rank with confidence.", "The gap depends on the order: in r²SCAN and on the same k-points, another state, with a net moment of 7.0 μB per formula unit, has a gap that is 0.13 eV narrower."]}, "run_times": {"this_property": ["r²SCAN single point with electric field gradients (80 atoms, 4×4×4 k-mesh, spin-polarised): 4.0 min on 16 vCPUs (AMD EPYC)."]}}